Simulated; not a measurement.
{"formula": "C16H28Cl6MnN4", "space_group": "P-1", "property": "effective masses", "method": {"name": "r²SCAN+rVV10 without spin–orbit coupling or phonons, as the bare bands' conductivity masses, averaged over each edge's carriers at 300 K", "program": "The DFT code and BoltzTraP2 26.3.1"}, "notes": ["A carrier's mass is the harmonic mean over directions.", "The distance to the next band is the least at one k-point, among the states within 0.1 eV of the edge.", "A density-of-states mass is that of one band with both spins which would hold as many carriers.", "The moments are held in their order, which a real crystal may have lost at 300 K. Another order, even of nearly the same energy, can halve or double a heavy mass.", "Values are capped at 50 mₑ. A heavier mass is only rough, and the interpolation's noise can make it far too light.", "Coordinates of k are in the reciprocal axes of the conventional cell.", "The remaining notes are on the crystal's structure and ground state.", "Without a U, the gap in r²SCAN+rVV10 of a compound with moments on an open d shell can be several times too narrow.", "r²SCAN+rVV10 can choose the wrong magnetic order, or give one to a crystal that really has none."], "caution": "Some of these results are doubtful; see the notes after them.", "values": {"electron_mass_mₑ": 3.6, "electron_masses_by_direction_mₑ": {"at 10° from [110]": 1.5, "at 19° from a": 7.2, "normal to the ab plane": 43}, "electron_density_of_states_mass_mₑ": 4.4, "effective_density_of_conduction_states_at_300_K_per_cm3": 2.3e+20, "conduction_bottom_at": "zone-boundary point k = (0.5, 0, 0)", "distance_to_the_next_conduction_band_of_its_spin_eV": 0.04, "distance_to_the_conduction_bottom_of_the_other_spin_eV": 0.0, "hole_mass_mₑ": 36, "hole_masses_by_direction_mₑ": {"at 15° from a": 17, "at 19° from the normal to the ac plane": 50, "at 7° from the normal to the ab plane": "over 50"}, "hole_density_of_states_mass_mₑ": 7.7, "effective_density_of_valence_states_at_300_K_per_cm3": 5.4e+20, "valence_top_at": "zone-boundary point k = (0.5, −0.5, 0)", "distance_to_the_next_valence_band_of_its_spin_eV": 0.22, "distance_to_the_valence_top_of_the_other_spin_eV": 1.47}, "structure": {"cell": {"a": 7.429, "b": 8.263, "c": 10.434, "alpha": 101.92, "beta": 99.7, "gamma": 112.48}, "sites": [["N", "2i", 0.1769, 0.4127, 0.8314], ["N", "2i", 0.4203, 0.9712, 0.8162], ["H", "2i", 0.0891, 0.4134, 0.2546], ["H", "2i", 0.1071, 0.2799, 0.8357], ["H", "2i", 0.0922, 0.8795, 0.5305], ["H", "2i", 0.1196, 0.4929, 0.8841], ["H", "2i", 0.206, 0.321, 0.637], ["H", "2i", 0.2479, 0.5532, 0.6885], ["H", "2i", 0.2671, 0.9283, 0.805], ["H", "2i", 0.3286, 0.4688, 0.8815], ["H", "2i", 0.3612, 0.9364, 0.287], ["H", "2i", 0.3792, 0.2202, 0.4192], ["H", "2i", 0.4393, 0.5029, 0.3759], ["H", "2i", 0.433, 0.1219, 0.6782], ["H", "2i", 0.4672, 0.8759, 0.8417], ["H", "2i", 0.4944, 0.0879, 0.8981], ["Mn", "1a", 0, 0, 0], ["C", "2i", 0.0663, 0.6408, 0.3851], ["C", "2i", 0.1504, 0.4146, 0.6869], ["C", "2i", 0.1654, 0.5349, 0.3423], ["C", "2i", 0.1685, 0.7964, 0.4974], ["C", "2i", 0.3642, 0.5855, 0.4119], ["C", "2i", 0.3673, 0.8459, 0.5692], ["C", "2i", 0.4652, 0.7395, 0.5256], ["C", "2i", 0.4749, 0.0125, 0.6915], ["Cl", "2i", 0.0111, 0.0218, 0.244], ["Cl", "2i", 0.1419, 0.7644, 0.9953], ["Cl", "2i", 0.3696, 0.2659, 0.0726]], "relaxed_in": "r²SCAN+rVV10", "starting_structure": "a measured one from the Crystallography Open Database"}, "ground_state": {"method": "r²SCAN+rVV10", "program": "dft", "energy_above_hull_meV_per_atom": 107, "magnetic_order": "ferromagnetic", "kind_of_order_is_decided_in_this_method": false}, "notes_on_the_results": {"notes": ["Holes, whose edge lies at the zone-boundary point k = (0.5, −0.5, 0): 16.9 mₑ at 15° from a, 49.5 at 19° from the normal to the ac plane and 210 at 7° from the normal to the ab plane, with a harmonic mean of 35.7. Their density-of-states mass, that of one band with both spins which would hold as many carriers as all their valleys do, is 7.75 mₑ. At the edge's own wavevector, the next band of its spin lies 0.44 eV lower. Among the states within 0.1 eV of the edge, that vertical distance falls to about 0.22 eV. The other spin's edge lies about 1.47 eV lower.", "The remaining notes are on the crystal's structure and ground state.", "The magnetic order is undecided, since the lowest states are too close to rank with confidence. The spins lie 7.4 Å or more apart and hardly couple, so they would be paramagnetic at all but the lowest temperatures."], "on_the_method": {"known_error": "We have no test on magnets or on crystals of molecules or on bands as narrow as its electrons' and holes', whose masses depend strongly on the functional, and whose real carriers often hop as small polarons."}}, "run_times": {"this_property": ["r²SCAN+rVV10 single point with band energies, 5 runs (55 atoms, 96 k-points, spin-polarised): from 42 s (bands at 44 k-points) to 3.4 min (bands at 320 k-points) on 16 vCPUs, summing to 7.7 min.", "BoltzTraP2, band interpolation and Boltzmann transport (55 atoms, 8 bands, 372 irreducible k-points): 7 s on 4 vCPUs (AMD EPYC).", "Together these used 2.1 vCPU-hours."]}}